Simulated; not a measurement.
{"material": "AgMg(110) on Mo-ended Mo₂B(001) (CuAl₂ structure)", "family": "metal films on borides", "design": {"metal": "AgMg(110)", "substrate": "Mo2B(001):Mo"}, "interface": "AgMg(110) on Mo-ended Mo₂B(001) (CuAl₂ structure)", "metal_structure": "caesium chloride", "model": "A clean film on a clean face, at 0 K. It is strained to a common cell with at least six of its atoms to a layer, and never to a smaller one or a multiple of that, even where the two lattices match, so it usually meets the face at many different sites. The work of adhesion is the work to part them, or twice the metal's surface energy if that is less. The contact angle follows from it by the Young–Dupré equation.", "method": "r²SCAN+rVV10 with PAW at 450 eV, in the DFT code. The learned potential PET-MAD searched for the face's reconstruction and the film's placing, and DFT relaxed the lowest that it found, with the ceramic's lower half held and the film's outer layers rigid. There is no dipole correction. Each material's crystal and surface energy, and an insulator's band edges, were calculated once beforehand, and aren't among this design's timed runs.", "check_against_measurements": {"summary": "The work of adhesion was compared with published wetting, mostly read at second hand (Samsonov 1973, Passerone 2006 and 2007, and others). Nearly all is of liquid drops, whose works were divided by 0.78, the median ratio of the liquids' measured tensions to the calculated surface energies. On 18 pairs, changes were 1.21 J/m² off, against 1.36 for predicting none. All 18 were calculated to wet fully, though 13 were measured at over 90°, perhaps on oxidised faces. Each value is then twice the metal's surface energy, whatever the substrate. With one disputed pair, Cu on TiB₂, the method is no better than predicting no change. The height is unchecked. Those pairs are all on TiB₂, ZrB₂ and HfB₂, so the other borides are unchecked, as are films of Sb, Bi and compounds.", "properties": {"work of adhesion": {"bar": "missed, with an error in a change of 1.21 J/m² where at most 0.45 was allowed, and 55% of signs right where 80% were needed", "least_change_taken_as_resolved": "1.3 J/m²"}}}, "warnings": ["This face's ending names its highest atoms, or an ionic crystal's highest cation, which needn't make up its whole outer plane.", "The film is perfectly ordered, and none of its elements is let gather at a face. Its contact angle is only formal."], "work_of_adhesion_J_per_m2": 2.18, "work_to_part_J_per_m2": 2.98, "work_to_part_before_sides_relax_J_per_m2": 3.28, "work_to_part_by_PET_MAD_J_per_m2": 2.62, "given_back_as_sides_relax_J_per_m2": {"film": 0.14, "ceramic": 0.17}, "contact_angle_degrees": 0, "metal_surface_energy_J_per_m2": 1.09, "ceramic_surface_energy_mean_of_both_faces_J_per_m2": 3.36, "first_layer_above_highest_ceramic_atom_angstrom": 2.33, "first_layer_to_nearest_ceramic_atom": {"Ag–Mo": {"least_angstrom": 2.78, "mean_angstrom": 2.86, "film_atoms": 6, "film_atoms_near_the_least": 6, "near_means_within_angstrom": 0.35}, "Ag–B": {"least_angstrom": 3.42, "mean_angstrom": 3.89, "film_atoms": 6, "film_atoms_near_the_least": 3, "near_means_within_angstrom": 0.35}, "Mg–Mo": {"least_angstrom": 2.81, "mean_angstrom": 2.88, "film_atoms": 6, "film_atoms_near_the_least": 6, "near_means_within_angstrom": 0.35}, "Mg–B": {"least_angstrom": 3.1, "mean_angstrom": 3.99, "film_atoms": 6, "film_atoms_near_the_least": 1, "near_means_within_angstrom": 0.35}}, "in_the_top_angstrom_of_a_cell_of_the_bare_face": "4 Mo and 1 B", "area_angstrom2": 91.7, "film_principal_strains": [0.0301, -0.0288], "angle_as_laid_between_film_shortest_in_plane_bond_and_face_shortest_repeat_degrees": 0.0, "k_mesh": [5, 2, 1], "crystals": ["Mo₂B is indexed in I4/mcm, with a = 5.530 Å, c = 4.740 Å, as DFT relaxed it. It started from the Crystallography Open Database's entry 1511240, which PET-MAD relaxed first.", "AgMg is indexed in Pm-3m, with a = 3.288 Å, as DFT relaxed it. It started from the Crystallography Open Database's entry 1509456, which PET-MAD relaxed first."], "structure_relaxed_by_PET_MAD": {"cell_angstrom": [[5.53, 0.0, 0.0], [0.0, 16.59, 0.0], [0.0, 0.0, 28.214]], "elements": ["Mo", "Mo", "Mo", "Mo", "Mo", "Mo", "Mo", "Mo", "Mo", "Mo", "Mo", "Mo", "B", "B", "B", "B", "B", "B", "Mo", "Mo", "Mo", "Mo", "Mo", "Mo", "Mo", "Mo", "Mo", "Mo", "Mo", "Mo", "B", "B", "B", "B", "B", "B", "Mo", "Mo", "Mo", "Mo", "Mo", "Mo", "Mo", "Mo", "Mo", "Mo", "Mo", "Mo", "B", "B", "B", "B", "B", "B", "Mo", "Mo", "Mo", "Mo", "Mo", "Mo", "Mo", "Mo", "Mo", "Mo", "Mo", "Mo", "B", "B", "B", "B", "B", "B", "Mg", "Mg", "Mg", "Mg", "Mg", "Mg", "Ag", "Ag", "Ag", "Ag", "Ag", "Ag", "Mg", "Mg", "Mg", "Mg", "Mg", "Mg", "Ag", "Ag", "Ag", "Ag", "Ag", "Ag", "Mg", "Mg", "Mg", "Mg", "Mg", "Mg", "Ag", "Ag", "Ag", "Ag", "Ag", "Ag", "Mg", "Mg", "Mg", "Mg", "Mg", "Mg", "Ag", "Ag", "Ag", "Ag", "Ag", "Ag"], "positions_angstrom": [[3.624, 15.531, 13.266], [3.823, 4.426, 13.289], [3.639, 9.958, 13.33], [1.074, 14.794, 13.313], [1.102, 3.744, 13.288], [1.029, 9.167, 13.272], [1.911, 12.156, 13.329], [1.706, 1.098, 13.295], [1.904, 6.588, 13.277], [4.486, 12.914, 13.286], [4.418, 1.78, 13.294], [4.445, 7.327, 13.318], [2.756, 13.821, 11.918], [2.763, 2.762, 11.946], [2.776, 8.298, 11.912], [5.486, -0.024, 12.3], [5.566, 5.554, 12.299], [5.539, 11.052, 12.437], [0.895, 12.844, 10.974], [0.895, 1.801, 10.953], [0.906, 7.338, 10.955], [3.75, 11.944, 10.973], [3.711, 0.902, 10.958], [3.74, 6.429, 10.944], [4.624, 14.78, 10.954], [4.633, 3.726, 10.953], [4.638, 9.276, 10.973], [1.786, 15.688, 10.947], [1.815, 4.626, 10.959], [1.786, 10.177, 10.972], [2.76, 13.812, 9.892], [2.765, 2.764, 9.866], [2.772, 8.306, 9.893], [-0.007, 0.002, 9.662], [0.007, 5.526, 9.663], [0.001, 11.06, 9.649], [3.703, 15.653, 8.545], [3.703, 4.593, 8.545], [3.703, 10.123, 8.545], [0.938, 14.763, 8.545], [0.938, 3.702, 8.545], [0.938, 9.233, 8.545], [1.828, 11.998, 8.545], [1.828, 0.938, 8.545], [1.828, 6.468, 8.545], [4.593, 12.888, 8.545], [4.593, 1.828, 8.545], [4.593, 7.358, 8.545], [0.0, 16.59, 7.391], [0.0, 5.53, 7.391], [0.0, 11.06, 7.391], [2.765, 13.825, 7.383], [2.765, 2.765, 7.383], [2.765, 8.295, 7.383], [0.929, 12.898, 6.202], [0.929, 1.838, 6.202], [0.929, 7.368, 6.202], [3.692, 11.989, 6.202], [3.692, 0.929, 6.202], [3.692, 6.459, 6.202], [4.601, 14.752, 6.202], [4.601, 3.692, 6.202], [4.601, 9.222, 6.202], [1.838, 15.661, 6.202], [1.838, 4.601, 6.202], [1.838, 10.131, 6.202], [2.765, 13.825, 5.5], [2.765, 2.765, 5.5], [2.765, 8.295, 5.5], [0.0, 16.59, 5.506], [0.0, 5.53, 5.506], [0.0, 11.06, 5.506], [5.581, 11.035, 15.523], [7.726, 24.943, 15.732], [3.562, 13.875, 15.772], [5.546, 19.343, 15.745], [7.901, 16.558, 15.77], [3.239, 22.182, 15.775], [6.316, 13.646, 15.814], [8.361, 11.15, 15.84], [5.196, 16.5, 15.501], [5.944, 22.161, 15.518], [8.306, 19.369, 15.613], [4.952, 24.99, 15.818], [7.423, 12.457, 18.124], [3.822, 9.712, 18.093], [5.57, 15.226, 18.029], [7.326, 20.718, 18.046], [3.846, 18.012, 18.048], [5.676, 23.497, 18.045], [4.668, 12.452, 18.018], [6.574, 9.694, 18.001], [8.331, 15.215, 18.169], [4.557, 20.83, 17.966], [6.613, 17.91, 17.967], [8.441, 23.569, 18.152], [5.61, 11.078, 20.389], [7.453, 24.903, 20.389], [3.766, 13.843, 20.389], [5.61, 19.373, 20.389], [7.453, 16.608, 20.389], [3.766, 22.138, 20.389], [6.532, 13.843, 20.389], [8.375, 11.078, 20.389], [4.688, 16.608, 20.389], [6.532, 22.138, 20.389], [8.375, 19.373, 20.389], [4.688, 24.903, 20.389], [7.453, 12.46, 22.714], [3.766, 9.695, 22.714], [5.61, 15.226, 22.714], [7.453, 20.756, 22.714], [3.766, 17.99, 22.714], [5.61, 23.521, 22.714], [4.688, 12.46, 22.714], [6.532, 9.695, 22.714], [8.375, 15.226, 22.714], [4.688, 20.756, 22.714], [6.532, 17.99, 22.714], [8.375, 23.521, 22.714]]}, "structure_relaxed_by_DFT": {"cell_angstrom": [[5.53, 0.0, 0.0], [0.0, 16.59, 0.0], [0.0, 0.0, 28.214]], "elements": ["Mo", "Mo", "Mo", "Mo", "Mo", "Mo", "Mo", "Mo", "Mo", "Mo", "Mo", "Mo", "B", "B", "B", "B", "B", "B", "Mo", "Mo", "Mo", "Mo", "Mo", "Mo", "Mo", "Mo", "Mo", "Mo", "Mo", "Mo", "B", "B", "B", "B", "B", "B", "Mo", "Mo", "Mo", "Mo", "Mo", "Mo", "Mo", "Mo", "Mo", "Mo", "Mo", "Mo", "B", "B", "B", "B", "B", "B", "Mo", "Mo", "Mo", "Mo", "Mo", "Mo", "Mo", "Mo", "Mo", "Mo", "Mo", "Mo", "B", "B", "B", "B", "B", "B", "Mg", "Mg", "Mg", "Mg", "Mg", "Mg", "Ag", "Ag", "Ag", "Ag", "Ag", "Ag", "Mg", "Mg", "Mg", "Mg", "Mg", "Mg", "Ag", "Ag", "Ag", "Ag", "Ag", "Ag", "Mg", "Mg", "Mg", "Mg", "Mg", "Mg", "Ag", "Ag", "Ag", "Ag", "Ag", "Ag", "Mg", "Mg", "Mg", "Mg", "Mg", "Mg", "Ag", "Ag", "Ag", "Ag", "Ag", "Ag"], "positions_angstrom": [[3.604, 15.565, 13.208], [3.948, 4.413, 13.244], [3.635, 9.919, 13.306], [0.993, 14.84, 13.247], [1.075, 3.828, 13.248], [0.943, 9.175, 13.192], [1.922, 12.21, 13.308], [1.585, 1.122, 13.246], [1.933, 6.56, 13.212], [4.586, 12.922, 13.199], [4.45, 1.696, 13.257], [4.528, 7.288, 13.254], [2.762, 13.821, 11.946], [2.766, 2.766, 12.02], [2.774, 8.306, 11.944], [5.463, -0.025, 12.072], [5.601, 5.562, 12.079], [5.542, 11.057, 12.353], [0.924, 12.849, 10.943], [0.914, 1.828, 10.906], [0.943, 7.366, 10.909], [3.754, 11.948, 10.946], [3.668, 0.926, 10.91], [3.741, 6.46, 10.913], [4.59, 14.754, 10.91], [4.616, 3.705, 10.907], [4.613, 9.272, 10.939], [1.792, 15.662, 10.912], [1.862, 4.606, 10.909], [1.787, 10.175, 10.946], [2.756, 13.799, 9.83], [2.765, 2.766, 9.768], [2.776, 8.322, 9.831], [-0.016, 0.002, 9.746], [0.016, 5.529, 9.743], [0.002, 11.061, 9.675], [3.703, 15.653, 8.545], [3.703, 4.593, 8.545], [3.703, 10.123, 8.545], [0.938, 14.763, 8.545], [0.938, 3.702, 8.545], [0.938, 9.233, 8.545], [1.828, 11.998, 8.545], [1.828, 0.938, 8.545], [1.828, 6.468, 8.545], [4.593, 12.888, 8.545], [4.593, 1.828, 8.545], [4.593, 7.358, 8.545], [0.0, 16.59, 7.391], [0.0, 5.53, 7.391], [0.0, 11.06, 7.391], [2.765, 13.825, 7.383], [2.765, 2.765, 7.383], [2.765, 8.295, 7.383], [0.929, 12.898, 6.202], [0.929, 1.838, 6.202], [0.929, 7.368, 6.202], [3.692, 11.989, 6.202], [3.692, 0.929, 6.202], [3.692, 6.459, 6.202], [4.601, 14.752, 6.202], [4.601, 3.692, 6.202], [4.601, 9.222, 6.202], [1.838, 15.661, 6.202], [1.838, 4.601, 6.202], [1.838, 10.131, 6.202], [2.765, 13.825, 5.5], [2.765, 2.765, 5.5], [2.765, 8.295, 5.5], [0.0, 16.59, 5.506], [0.0, 5.53, 5.506], [0.0, 11.06, 5.506], [5.585, 11.054, 15.45], [7.615, 24.913, 15.69], [3.572, 13.868, 15.706], [5.546, 19.356, 15.691], [7.813, 16.54, 15.703], [3.297, 22.2, 15.704], [6.337, 13.654, 15.752], [8.362, 11.113, 15.788], [5.105, 16.497, 15.471], [6.004, 22.205, 15.476], [8.307, 19.37, 15.496], [4.846, 25.046, 15.755], [7.415, 12.464, 18.052], [3.778, 9.703, 18.039], [5.572, 15.223, 17.971], [7.327, 20.733, 17.944], [3.828, 18.01, 17.944], [5.645, 23.521, 17.973], [4.657, 12.432, 17.951], [6.535, 9.724, 17.952], [8.335, 15.219, 18.089], [4.56, 20.828, 17.915], [6.595, 17.925, 17.916], [8.415, 23.547, 18.084], [5.601, 11.083, 20.31], [7.444, 24.908, 20.31], [3.758, 13.848, 20.31], [5.601, 19.378, 20.31], [7.444, 16.613, 20.31], [3.758, 22.143, 20.31], [6.523, 13.848, 20.311], [8.366, 11.083, 20.311], [4.679, 16.613, 20.311], [6.523, 22.143, 20.311], [8.366, 19.378, 20.311], [4.679, 24.908, 20.311], [7.444, 12.466, 22.635], [3.758, 9.701, 22.635], [5.601, 15.231, 22.635], [7.444, 20.761, 22.635], [3.758, 17.996, 22.635], [5.601, 23.526, 22.635], [4.679, 12.466, 22.635], [6.523, 9.701, 22.635], [8.366, 15.231, 22.635], [4.679, 20.761, 22.635], [6.523, 17.996, 22.635], [8.366, 23.526, 22.635]]}, "work_of_adhesion_is_capped": "The calculated work to part is larger than the metal's own work of cohesion, so the work of adhesion is the latter. The work to part is the interface's, and a margin of under about 0.1 J/m² doesn't settle which would break first.", "run_times": ["search of a film's placings with PET-MAD (120 atoms): 91 s on 16 vCPUs (AMD EPYC).", "r²SCAN+rVV10 relaxation of a slab, 5 runs (48 to 120 atoms): 40 to 1,015 s each on 16 vCPUs (AMD EPYC, Intel Xeon)."]}